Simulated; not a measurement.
{"formula": "Li7W5O16", "space_group": "P1", "property": "orbital make-up of the electronic states", "method": {"name": "r²SCAN+U (U = 3 eV on W), with Löwdin's projections of the states", "program": "our DFT code", "known_error": "In our tests on eleven compounds of Cr to Ni, VASP's U, which acts on other orbitals than our DFT code's, gave the d states 1 to 9 points more of the valence edge, in one made the lowest empty state another band's, and moved the d states' centre up by up to 0.4 eV and the anion's p down by up to 0.6 in the five where those were compared, while another choice of orbitals often changes a share by 10 to 60% of itself."}, "notes": ["Our DFT code projects the states on free atoms' orbitals, made orthogonal by Löwdin's method, and our own script averages over energy, so counts and shares are approximate.", "A shell's centre is the mean energy of the middle 80% of its filled states, over all its element's atoms, and its marks are the means around their 10% and 90% points. Its count includes its share of the bonds, so a formally empty shell has one too.", "What a shell has below the lowest energy that is counted, as in the 2s bands of N, O and F, is left out, so its count can be short.", "Energies are from the valence-band top, and states are counted down to −12 eV. A shell may have gaps between its marks, so its centre is a mean and needn't be a level. Weight in a distant band can pull a mark far out, and the centre too.", "The U lowers the filled states of the shell that it acts on and raises the empty ones, so these figures depend on its size.", "The shares of the highest filled and the lowest empty state are means over any states that are degenerate with them. Those within 0.3 eV can differ, since a flatter band nearby can outweigh that state.", "The rest of the states lies in shells that aren't named, such as most elements' outer s, or in no orbital, as between the atoms. Most metals' empty p shells aren't projected on, so their neighbours' counts and shares take in part of that weight.", "These states are calculated without spin–orbit coupling, which would split W 5d.", "The remaining notes are on the crystal's structure and ground state.", "The gap in r²SCAN+U may be too narrow, but a U on Mo or W can also open a gap in a crystal that is really a metal.", "The magnetic orders were compared without spin–orbit coupling, which is strong on W, and can change which is lowest.", "r²SCAN+U can choose the wrong magnetic order, or give one to a crystal that really has none.", "A U can give moments to a compound with one d electron that really has none, as it does the metal SrVO₃, and VO₂, whose ions really pair."], "caution": "The crystal's structure or ground state is in some doubt; see the notes after the results.", "values": {"filled_shells": {"W 5d": {"electrons_per_atom": 3.3, "centre_eV": -4.83, "lower_mark_eV": -7.1, "upper_mark_eV": -0.3}, "O 2p": {"electrons_per_atom": 5.0, "centre_eV": -4.17, "lower_mark_eV": -6.6, "upper_mark_eV": -2.4}}, "shares_within_0.3_eV_of_the_valence_band_top_percent": {"W 5d": 61, "O 2p": 35, "the rest": 4}, "shares_within_0.3_eV_of_the_conduction_band_bottom_percent": {"W 5d": 74, "O 2p": 23, "the rest": 4}, "shares_of_the_highest_filled_state_percent": {"W 5d": 61, "O 2p": 36, "the rest": 3}, "shares_of_the_lowest_empty_state_percent": {"W 5d": 74, "O 2p": 21, "the rest": 5}}, "structure": {"cell": {"a": 5.919, "b": 5.897, "c": 9.767, "alpha": 90.95, "beta": 88.95, "gamma": 120.8}, "sites": [["Li", "1a", 0, 0, 0], ["Li", "1a", 0.0087, 0.5069, 0.1898], ["Li", "1a", 0.1784, 0.3143, 0.5199], ["Li", "1a", 0.2741, 0.2503, 0.2638], ["Li", "1a", 0.3404, 0.171, 0.7864], ["Li", "1a", 0.5188, 0.5126, 0.0013], ["Li", "1a", 0.6618, 0.8359, 0.7045], ["W", "1a", 0.0137, 0.5, 0.7928], ["W", "1a", 0.1543, 0.7942, 0.5024], ["W", "1a", 0.5122, 0.9967, 0.0231], ["W", "1a", 0.6985, 0.3369, 0.5031], ["W", "1a", 0.7022, 0.8249, 0.2711], ["O", "1a", 0.0328, 0.4798, 0.3856], ["O", "1a", 0.0184, 0.9784, 0.3874], ["O", "1a", 0.1592, 0.3369, 0.8681], ["O", "1a", 0.1703, 0.8177, 0.8848], ["O", "1a", 0.2852, 0.6514, 0.6435], ["O", "1a", 0.3483, 0.1478, 0.5993], ["O", "1a", 0.345, 0.1683, 0.089], ["O", "1a", 0.3772, 0.7018, 0.1514], ["O", "1a", 0.5313, -0.0136, 0.4005], ["O", "1a", 0.5566, 0.5022, 0.3958], ["O", "1a", 0.6498, 0.854, 0.9026], ["O", "1a", 0.6867, 0.3336, 0.8786], ["O", "1a", 0.8139, 0.1371, 0.1481], ["O", "1a", 0.8205, 0.6826, 0.1486], ["O", "1a", 0.8447, 0.216, 0.6364], ["O", "1a", 0.8495, 0.652, 0.6465]], "relaxed_in": "r²SCAN+U (U = 3 eV on W)", "starting_structure": "a calculated one from the Materials Project"}, "ground_state": {"method": "r²SCAN+U", "program": "our DFT code", "energy_above_hull_meV_per_atom": 57, "magnetic_order": "antiferromagnetic"}, "notes_on_the_results": {"notes": ["The remaining notes are on the crystal's structure and ground state.", "The crystal's relaxation moved far from the starting structure.", "The lowest calculated mixture of competing phases rests on the fitted energy of W, with which that metal's compounds are usually off by 0.1 eV for each of its atoms, and seldom by over 0.3. Alloys and other metal-rich compounds of W are left out in r²SCAN+U, and one of them might lower the mixture.", "The electrons with a U may settle in several states, and this is the lowest that a search found in this cell.", "A U works against bonds between atoms of Mo or W, and favours moments in their place: in our tests with r²SCAN, it removed the pairs of MoO₂'s measured structure, and took the real La₂Mo₂O₇ from 9 to 67 meV per atom above the hull. This crystal has such bonds, so its energy above the hull is probably too high. Here such atoms have moments and lie near enough to bond, so those moments, the structure and any gap may be false."]}, "run_times": {"this_property": ["Our DFT code, r²SCAN+U single point with density of states (56 atoms, 45 k-points, 360-point k-mesh for the density of states, spin-polarised): 30 min on 16 vCPUs (Intel Xeon)."]}}